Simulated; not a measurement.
{"series": "Exchange of Br in IrBr3 with a co-reactant, in the gas", "what_changes": "the co-reactant", "about": "These values are gathered from the members' own records, and the series may have further members that aren't given here. A pair of members is compared in the methods that have both. The methods disagree on it if two put it in opposite orders, each by more than any stated margin, and it's otherwise too close to tell if one is within that margin. Signs are counted likewise. A percentage is null where the mean size is within the margin. Agreement between methods doesn't show that they're right.", "quantities": [{"quantity": "the reaction's enthalpy at 298 K, in kJ/mol", "methods_and_checks": ["Single points, in Gaussian bases, on PBE0-D3(BJ) structures, with shared vibrational and spin–orbit terms. CCSD(T) is in a triple-zeta basis, with MP2's correction to quadruple zeta. A member may never have been made. The check that follows covers only the members that are marked as within it. On 30 measured exchange enthalpies (nearly all the mean, per ligand, of replacing all of a centre's halides, methyls or hydrides with HF or water), ωB97M-V is off by a mean of 5 kJ/mol (11%), and passes the marks that were set beforehand."], "members": [{"member": "H2, which leaves H on the centre and gives H–Br", "note": "In ωB97M-V the singlet of IrBr3 is only 19 kJ/mol higher, which is too little to be sure of its spin. The DFT code warned of IrBr3 in CCSD(T) (reference not lowest), so that method's value is less sure. The DFT code warned of IrHBr2 in CCSD(T) (reference not lowest), so that method's value is less sure.", "ωB97M-V": -9.6, "PBE0-D3(BJ)": -2.0, "r²SCAN-D4": 6.3, "ωB97M(2)": 1.4, "CCSD(T)": -8.0}, {"member": "SiH4, which leaves H on the centre and gives SiH3–Br", "note": "In ωB97M-V the singlet of IrBr3 is only 19 kJ/mol higher, which is too little to be sure of its spin. The DFT code warned of IrBr3 in CCSD(T) (reference not lowest), so that method's value is less sure. The DFT code warned of IrHBr2 in CCSD(T) (reference not lowest), so that method's value is less sure.", "ωB97M-V": -80.5, "PBE0-D3(BJ)": -73.2, "r²SCAN-D4": -68.6, "ωB97M(2)": -70.0, "CCSD(T)": -78.9}, {"member": "NH3, which leaves NH2 on the centre and gives H–Br", "note": "In ωB97M-V the singlet of IrBr3 is only 19 kJ/mol higher, which is too little to be sure of its spin. The DFT code warned of IrBr3 in CCSD(T) (reference not lowest), so that method's value is less sure. Its own record has more doubts.", "ωB97M-V": 16.4, "PBE0-D3(BJ)": 22.1, "r²SCAN-D4": 28.1, "ωB97M(2)": 8.2, "CCSD(T)": 7.5}], "agreement": {"margin": 4.0, "all methods": {"on_each_member's_sign": {"agree": 2, "disagree": 1}, "on_each_pair's_order": {"agree": 3, "disagree": 0}}, "PBE0-D3(BJ) against ωB97M-V": {"on_each_member's_sign": {"agree": 2, "disagree": 0, "too_close_to_tell": 1}, "on_each_pair's_order": {"agree": 3, "disagree": 0}, "mean_difference": 6.87, "mean_absolute_difference_as_percent_of_the_mean_size": 19.3, "mean_absolute_difference_in_changes_between_members_as_percent_of_their_mean_size": 2.0}, "r²SCAN-D4 against ωB97M-V": {"on_each_member's_sign": {"agree": 2, "disagree": 1}, "on_each_pair's_order": {"agree": 3, "disagree": 0}, "mean_difference": 13.2, "mean_absolute_difference_as_percent_of_the_mean_size": 37.1, "mean_absolute_difference_in_changes_between_members_as_percent_of_their_mean_size": 4.3}, "ωB97M(2) against ωB97M-V": {"on_each_member's_sign": {"agree": 2, "disagree": 0, "too_close_to_tell": 1}, "on_each_pair's_order": {"agree": 3, "disagree": 0}, "mean_difference": 4.43, "mean_absolute_difference_as_percent_of_the_mean_size": 27.9, "mean_absolute_difference_in_changes_between_members_as_percent_of_their_mean_size": 19.8}, "CCSD(T) against ωB97M-V": {"on_each_member's_sign": {"agree": 3, "disagree": 0}, "on_each_pair's_order": {"agree": 3, "disagree": 0}, "mean_difference": -1.9, "mean_absolute_difference_as_percent_of_the_mean_size": 11.4, "mean_absolute_difference_in_changes_between_members_as_percent_of_their_mean_size": 10.8}}}]}